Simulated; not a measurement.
{"formula": "Ca3Fe2Si3O12", "space_group": "Ia-3d", "property": "relaxed structure and ground state", "method": {"name": "r²SCAN+D4", "program": "dft", "in_general": "The crystal is relaxed with density functional theory in a plane-wave PAW code, using r²SCAN+D4, with spin. That is r²SCAN, a meta-GGA functional, with the D4 correction for dispersion forces. DFT starts from a learned potential's guess (PET-MAD or PET-OMat) where that lies near the starting structure, and from the starting structure too where the guess goes far. A few collinear magnetic orders are tried wherever a moment survives, and the relaxation keeps the starting symmetry unless such an order lowers it. All this is at 0 K, for perfectly ordered crystals, without zero-point energy, spin–orbit coupling or a Hubbard U. D4 adds an attraction between pairs of atoms, whose strength goes by their elements, their numbers of neighbours and their estimated charges, and a term for triples. For many elements the pairs' strength can change abruptly with the number of neighbours, which put steps of up to 40 meV per atom in the energies of their measured crystals as we scaled the cells. Such steps turned up with Be, Na, Mg, K, Ca, Cr, Mn, Fe, Co, Ni, Rb, Sr, Tc, Ru, Pd, In, Sn, Cs, Ba, Eu, Re, Os, Tl and Pb, though seldom with some of them. Smaller ones, of up to about 7 meV per atom, also turned up with some of the other elements, most often Mo and W."}, "notes": ["The dispersion term of r²SCAN+D4 can change abruptly with an atom's number of neighbours. As we scaled measured crystals' cells, this put steps of up to 25 meV per atom in the energies of some with Ca, and of up to 39 meV per atom in the energies of some with Fe. We didn't check this crystal or its elements' references for such a step. One could make its cell and energy wrong."], "values": {"volume_Å3_per_atom": 10.9, "density_g_per_cm3": 3.87, "formation_energy_eV_per_atom": -2.925, "band_gap_eV": 1.97, "least_direct_gap_eV": 2.0, "magnetic_order": "antiferromagnetic", "net_spin_moment_μB_per_formula_unit": 0.0, "largest_atomic_spin_moment_μB": 3.99}, "structure": {"cell": {"a": 12.035}, "sites": [["Ca", "24c", 0.125, 0, 0.25], ["Fe", "16a", 0, 0, 0], ["Si", "24d", 0.375, 0, 0.25], ["O", "96h", 0.0394, 0.0493, 0.6556]], "relaxed_in": "r²SCAN+D4", "starting_structure": "a measured one from the Crystallography Open Database", "before_relaxation": {"space_group": "Ia-3d", "cell": {"a": 12.064}, "sites": [["Ca", "24c", 0.125, 0, 0.25], ["Fe", "16a", 0, 0, 0], ["Si", "24d", 0.375, 0, 0.25], ["O", "96h", 0.0393, 0.0486, 0.6554]]}}, "measured": ["Measured at an unlisted temperature: a = 12.064 Å (Pilati et al., Acta Crystallographica B, 1996; COD 2101484). The relaxed volume is 0.7% smaller. In the measured cell, the relaxed fractional coordinates put every atom within 0.01 Å of its measured place."], "notes_on_the_results": {"notes": ["Relaxed Ca₃Fe₂Si₃O₁₂: space group Ia-3d, 80 atoms in the primitive cell, 10.90 Å³ per atom, 3.87 g/cm³", "Neighbours: Ca has 8 O (4 at 2.36 and 4 at 2.49 Å). Fe has 6 O at 2.02 Å [FeO₆ octahedron]. Si has 4 O at 1.64 Å [SiO₄ tetrahedron, angles 102 to 113°]. O has 1 Si at 1.64 Å, 1 Fe at 2.02 Å (Si–O–Fe 133°) and 2 Ca at 2.36 and 2.49 Å. The shortest Ca–Si distance is 3.01 Å, Ca–Fe 3.36 Å, Fe–Si 3.36 Å, Ca–Ca 3.69 Å and Si–Si 3.69 Å.", "Formation energy: −2.925 eV per atom, from fcc Ca (space group Fm-3m), ferromagnetic bcc Fe (space group Im-3m), Si (space group Fd-3m) and O₂ molecules.", "Magnetism: antiferromagnetic, with no net moment. Spins are opposed in half of the Fe–Fe pairs at 5.21 Å and in all at 6.02 Å. The spins form (111) layers 1.7 Å apart, two up and two down. The moments within atomic spheres, whose radii are about 0.4 of each atom's shortest bond and so grow with it, are Fe ±3.99, O ±0.09 μB.", "This is the lowest state found from 16 collinear starts. On the structure relaxed from parallel spins, rougher runs with fewer k-points give the states these energies in meV per Fe, by the share of Fe–Fe pairs that are opposed: this order (half at 5.21 Å and all at 6.02 Å), −12.5; half at 5.21 Å and 2/3 at 6.02 Å, −10.3; 5/8 at 5.21 Å and half at 6.02 Å, −10.0; half at 5.21 Å and 7/12 at 6.02 Å, −9.4; all at 5.21 Å and none at 6.02 Å, −9.2; parallel, 0. With the full k-points, and relaxed only where that promised a gain, this state lies 12.5 meV per Fe below parallel spins. This order promised next to none, so its structure is the one to which the parallel start relaxed. The list leaves out further states, from −8.9 up.", "Band gap (r²SCAN+D4): 1.97 eV, indirect. The least direct gap is 2.00 eV. That is in the zone of the magnetic cell, which is twice as large as the crystal's primitive cell and folds its bands."]}, "run_times": {"this_calculation": ["The learned potential PET-OMat, first guess at the structure, which DFT may not use (80 atoms): 8 s on 4 vCPUs (Intel Xeon).", "r²SCAN+D4 single point, 19 runs (spin-polarised): from 11 s (80 atoms, 2×2×2 k-mesh, light settings) to 3.1 min (80 atoms, 4×4×4 k-mesh) on 16 vCPUs, summing to 11 min.", "r²SCAN+D4 single point (80 atoms, 2×2×2 k-mesh, light settings): 15 s on 4 vCPUs (AMD EPYC).", "r²SCAN+D4 relaxation (80 atoms, 3×3×3 k-mesh, spin-polarised, 5 steps): 26 s on 16 vCPUs (AMD EPYC).", "r²SCAN+D4 single point with band energies, 3 runs (160 atoms, 32 k-points, spin-polarised): from 2.2 min (bands at 4 k-points) to 6.8 min (bands at 6 k-points) on 16 vCPUs, summing to 11 min.", "Together these used 6.2 vCPU-hours."]}}